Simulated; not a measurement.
{"formula": "ScCoIrAl", "space_group": "F-43m", "property": "band gap", "method": {"name": "HSE06, without phonons or spin–orbit coupling", "program": "dft", "known_error": "In our tests HSE06 closed several narrow gaps, of up to 0.3 eV, and an optical one of 0.75 eV. A zero can also be false where the real crystal has a lower symmetry."}, "notes": ["The remaining notes are on the crystal's structure and ground state.", "r²SCAN puts the magnetic metals Cr, Fe and Co too low in energy beside many of their compounds, so one that has been made can seem unstable, most of all where that element is among its competing phases.", "r²SCAN can give a metal moments that are too large, or that the real one lacks, and can choose the wrong order."], "caution": "The crystal's structure or ground state is in some doubt; see the notes after the results.", "structure": {"cell": {"a": 6.114}, "sites": [["Sc", "4a", 0, 0, 0], ["Co", "4c", 0.25, 0.25, 0.25], ["Ir", "4d", 0.75, 0.75, 0.75], ["Al", "4b", 0.5, 0.5, 0.5]], "relaxed_in": "r²SCAN", "starting_structure": "a calculated one from the Open Quantum Materials Database"}, "values": {"band_gap_eV": 0.0}, "ground_state": {"method": "r²SCAN", "program": "dft", "energy_above_hull_meV_per_atom": 51, "band_gap_eV": 0.0, "band_gap_with_spin_orbit_eV": 0.0, "magnetic_order": "antiferromagnetic"}, "notes_on_the_results": {"notes": ["The valence and conduction bands overlap, by at least 0.40 eV.", "The remaining notes are on the crystal's structure and ground state.", "In its magnetic order, a distortion strains the crystal by up to 0.2%, which is averaged out in the structure that is given."]}, "run_times": {"this_property": ["HSE06 single point with band energies (8 atoms, 196 k-points, bands at 6 k-points, spin-polarised): 2.4 min on 16 vCPUs (Intel Xeon).", "HSE06 single point (8 atoms, 196 k-points, spin-polarised): 23 s on 16 vCPUs (Intel Xeon).", "Together these used 44 vCPU-minutes."]}}